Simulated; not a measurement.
{"formula": "CsCuGaF6", "space_group": "Imma", "property": "band gap", "method": {"name": "HSE06, without phonons or spin–orbit coupling", "program": "dft", "known_error": "In our tests on 44 magnetic insulators of 3d metals, HSE06 missed the measured gap, mostly an edge of absorption, by 0.7 eV on average, and was usually too wide."}, "notes": ["Excitations within a partly filled d shell can absorb light far below this gap.", "Coordinates of k are in the reciprocal axes of the conventional cell.", "The remaining notes are on the crystal's structure and ground state.", "r²SCAN can choose the wrong magnetic order, or give one to a crystal that really has none."], "structure": {"cell": {"a": 7.044, "b": 7.396, "c": 10.459}, "sites": [["Cs", "4e", 0, 0.25, 0.6224], ["Cu", "4c", 0.25, 0.25, 0.25], ["Ga", "4a", 0, 0, 0], ["F", "4e", 0, 0.25, 0.3145], ["F", "4e", 0, 0.25, 0.9444], ["F", "16j", 0.1902, 0.0448, 0.1207]], "relaxed_in": "r²SCAN", "starting_structure": "a calculated one from the Materials Project"}, "values": {"band_gap_eV": 4.54, "gap_type": "indirect", "valence_top_at": "Γ", "conduction_bottom_at": "zone-boundary point k = (0.5, 0, 0.5)", "least_direct_gap_eV": 4.59, "least_direct_gap_at": "zone-boundary point k = (0.5, 0, 0.5)", "sizes_of_the_largest_moments_within_atomic_spheres_μB": {"Cu": 0.83}}, "ground_state": {"method": "r²SCAN", "program": "dft", "energy_above_hull_meV_per_atom": 0, "band_gap_eV": 1.17, "magnetic_order": "antiferromagnetic"}, "run_times": {"this_property": ["HSE06 single point with band energies (18 atoms, 3×3×3 k-mesh, bands at 5 k-points, spin-polarised): 80 s on 16 vCPUs (Intel Xeon)."]}}